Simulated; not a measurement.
{"title": "Co-reactant's ligand exchange, on α-cristobalite SiO₂(101) with 4.9 single silanols per nm²: first AlEt₃ monomer binds at O–H and loses Et as C₂H₆; and in this step H₂O replaces the grafted group's Et with OH, releasing C₂H₆, helped by one H₂O from the gas, which passes the proton on", "sort": "co-reactant's ligand exchange", "process": "Steps of this sort occur in a co-reactant's half-cycle of atomic layer deposition. These molecules and this surface are one of many combinations that were calculated for comparison, and need not be a working process.", "equation": "O–AlEt₂* + H₂O + H₂O → O–AlEt(OH)* + C₂H₆ + H₂O", "notation": "A star marks what is bound to the surface. The atoms before a grafted atom count the surface's hydrogens that its ligands have taken, and it may be bonded to more. Et is ethyl. Energies from the gas include the helping molecule's own adsorption.", "surface": "α-cristobalite SiO₂(101) with 4.9 single silanols per nm², carrying the product of O–H* + AlEt₃ → O–AlEt₂* + C₂H₆. Its Al atom is bonded to one O and one OH of the face's own", "molecules": ["AlEt₃, triethylaluminium", "H₂O, water", "C₂H₆, ethane"], "series": [{"series": "on α-cristobalite SiO₂(101) with 4.9 single silanols per nm²: first MEt₃ binds at O–H and loses Et as C₂H₆; and in this step H₂O replaces the grafted group's Et with OH, releasing C₂H₆, helped by one H₂O from the gas, which passes the proton on", "what_changes": "the central atom M", "here": "Al"}, {"series": "on α-cristobalite SiO₂(101) with 4.9 single silanols per nm²: first AlL₃ binds at O–H and loses L as HL; and in this step H₂O replaces the grafted group's L with OH, releasing HL, helped by one H₂O from the gas, which passes the proton on", "what_changes": "the ligand L", "here": "Et"}, {"series": "on α-cristobalite SiO₂(101) with 4.9 single silanols per nm²: first AlEt₃ monomer binds at O–H and loses Et as C₂H₆; and in this step H₂O replaces the grafted group's Et with OH, releasing C₂H₆, with or without a helper, whose own adsorption counts in energies from the gas", "what_changes": "the helping molecule", "here": "one H₂O from the gas, which passes the proton on"}], "method": {"slab": "The slab was cut from the bulk crystal, with two sheets of tetrahedra. Its lowest layers are held at the bulk's places, and their cut bonds are capped with H. Its top was annealed with the learned potential PET-MAD-S 1.6, and r²SCAN+rVV10 then chose among several forms. The cell has r²SCAN+rVV10's own lattice constants. For this record DFT relaxed all but the 40 held atoms of the slab's 126 (AlSi₃₂C₄H₂₅O₆₄), in a periodic cell of 12.86 by 12.86 Å at 99° (1.63 nm²) that is 25 Å high.", "dft": "Plane-wave PAW DFT in our DFT code, with a cutoff of 540 eV (around which the plane waves fade out), the Γ point alone, Gaussian smearing of 0.01 eV and a dipole correction. Each gas is one molecule in a box, at the same cutoff. Structures were converged on r²SCAN+rVV10's own forces, to 0.03 eV/Å unless a doubt says otherwise, by our optimiser, in which a learned potential only chooses the next point. Each energy is then a single point with a search for lower electronic states, magnetic ones included. The values in HSE06-D3(BJ), rev-vdW-DF2, RPBE and ωB97M-V are such single points on r²SCAN+rVV10's structures, and not those methods' own minima or saddles. RPBE has no dispersion term, so can put a state that dispersion binds, as it does a large adsorbed molecule, far too high.", "search": "Paths were searched with the potential PET-MAD (PET-MAD-S 1.6, learned from r²SCAN without spin), with D3(BJ) added. From 2 choices of reacting atoms it relaxed 224 poses with the bonds half made, tried to climb from 32 of them to saddles, and drove the bonds from 20 other starts, and found 45 paths, repeats included. A second learned potential made 172 further searches for saddles and relaxed 200 poses of the adsorbed gas. The path that is given began as the second potential's proposal. 7 of the lowest paths were then tried in DFT. The record gives one that runs downhill from the gas if there is one, and otherwise the lowest, preferring those without side reactions. Each saddle has a negative curvature in DFT, and was followed down on both sides. A lower path, or another reaction altogether, may exist. Any barrier between the gas and the path's start wasn't searched for in DFT.", "clusters": "A value “on a cluster” is the slab's in ωB97M-V, plus the named method's less ωB97M-V's on C3H17AlO4Si, which is cut from each structure around the reacting atoms, with H on its 5 cut bonds. A gas is its own cluster. Those runs are our DFT code's, all-electron and scalar-relativistic, with the functionals in x2c-TZVPPall with added diffuse functions, and with no counterpoise correction. CCSD(T) is on restricted Hartree–Fock orbitals, with a frozen core and frozen natural orbitals, in x2c-TZVPPall, and MP2 adds the step to x2c-QZVPPall with diffuse functions, without extrapolating. Whatever the cluster leaves out, such as most of a molecule's binding by dispersion, stays the hybrid's. As a test of the cut, the change from r²SCAN+rVV10 to ωB97M-V in the barrier differs by 0.05 eV between cluster and slab, or 7% of that value.", "zero_point_terms": "They are harmonic, from the vibrations of 20 atoms at and around the reacting bonds, with all the others held. Each is for r²SCAN+rVV10's own states, and needn't suit a method whose value is between others.", "warnings": "The optimiser's points go through the program's interface for dynamics, which can warn of a trajectory's energy whenever the search jumps to an unrelated structure. A real change of electronic state at a given structure shows against its single point, and is then listed as a doubt."}, "known_errors": ["This sort of step missed our check against measurements. Against 4 measured apparent activation energies, of silanes with silica's OH and of water with Al–CH₃, with zero-point terms added, r²SCAN+rVV10 was off by 0.27 eV on average (31% of their mean size), and too low in 2. On the same structures the error was 0.26 eV (30%) in HSE06-D3(BJ), 0.28 eV (33%) in rev-vdW-DF2, 0.48 eV (56%) in RPBE. Of 5 differences over 0.3 eV between those cases, r²SCAN+rVV10 had the right sign in 3, and was off by 0.45 eV (55%) on average. One reference was measured in supercritical CO₂, and one is our slope through two measured rates. No barrier of a metal precursor, or on a nitride, was checked. As a rough test of energies, one molecule's ligand exchanges in r²SCAN+rVV10 released this share of a whole cycle's measured heat, which includes the film's condensation: 72% for Al₂O₃.", "In 97 random steps of this kind, searched with one potential, a second search with twice the tries found a path more than 0.1 eV lower, or one with no barrier, in 16, where barriers averaged 0.9 eV. Three slower ones hadn't ended, and neither search can find a mechanism that wasn't among its routes.", "On our structures, mostly of non-metals, VASP's single points repeated 133 of r²SCAN+rVV10's barriers to 0.008 eV on average (1% of their mean size), and 159 reaction energies to 0.012 eV (1%). A finer k-mesh moved such values by under 0.01 eV on average (under 1%), and by 0.17 eV at most.", "Energies are electronic ones, extrapolated to no smearing, with no zero-point, thermal or entropy terms and no spin–orbit coupling. They hold for this slab and coverage, and the slab's size wasn't varied for this case."], "reacting_bonds": {"site_and_mechanism": "at the grafted Al, with H₂O passing the proton on", "bonds_to_form": ["H128–O130", "H131–C114", "Al112–O127"], "bonds_to_break": ["O130–H131", "O127–H128", "Al112–C114"]}, "outcome": "One saddle was found on the path. The path's largest rise is from the path's end to the products apart.", "values": [{"quantity": "barrier", "definition": "The energy of the saddle less that of the adsorbed complex. The path itself starts 0.17 eV above the latter, and no barrier between those two was calculated.", "eV": {"r²SCAN+rVV10": 0.67, "CCSD(T) on a cluster": 0.89, "HSE06-D3(BJ)": 0.75, "rev-vdW-DF2": 0.64, "RPBE": 0.66, "ωB97M-V": 0.83}, "agreement": "The slab's 4 methods with dispersion span 0.19 eV, or 28% of r²SCAN+rVV10's value.", "zero_point_term_to_add_eV": {"r²SCAN+rVV10": -0.09}}, {"quantity": "saddle's energy from the gas", "definition": "The energy of the saddle less that of the reactants apart. It's negative where the saddle lies below the gas's level.", "eV": {"r²SCAN+rVV10": -0.89, "CCSD(T) on a cluster": -0.52, "HSE06-D3(BJ)": -0.77, "rev-vdW-DF2": -0.79, "RPBE": -0.28, "ωB97M-V": -0.58}, "agreement": "The slab's 4 methods with dispersion agree on the sign, and span 0.31 eV, or 35% of r²SCAN+rVV10's value. RPBE, without dispersion, has the same sign as r²SCAN+rVV10.", "zero_point_term_to_add_eV": {"r²SCAN+rVV10": 0.11}}, {"quantity": "reverse barrier", "definition": "The energy of the saddle less that of the path's end.", "eV": {"r²SCAN+rVV10": 2.32, "CCSD(T) on a cluster": 2.56, "HSE06-D3(BJ)": 2.3, "rev-vdW-DF2": 2.22, "RPBE": 2.2, "ωB97M-V": 2.46}, "agreement": "The slab's 4 methods with dispersion span 0.24 eV, or 10% of r²SCAN+rVV10's value.", "zero_point_term_to_add_eV": {"r²SCAN+rVV10": -0.12}}, {"quantity": "largest rise", "definition": "Each method's own largest rise from one state to a later one, between the reactants and the products, among the states that it calculated. In r²SCAN+rVV10 it's from the path's end to the products apart.", "eV": {"r²SCAN+rVV10": 1.26, "CCSD(T) on a cluster": 1.17, "HSE06-D3(BJ)": 1.22, "rev-vdW-DF2": 1.12, "RPBE": 0.66, "ωB97M-V": 1.18}, "agreement": "The slab's 4 methods with dispersion span 0.14 eV, or 11% of r²SCAN+rVV10's value.", "zero_point_term_to_add_eV": {"r²SCAN+rVV10": -0.16}}, {"quantity": "adsorption energy", "definition": "The energy of the adsorbed complex less that of the reactants apart. It's negative where the gas binds. The value includes a change of the surface's own, in which O104–Al112 parted. Only places near the reacting sites were searched.", "eV": {"r²SCAN+rVV10": -1.57, "CCSD(T) on a cluster": -1.4, "HSE06-D3(BJ)": -1.52, "rev-vdW-DF2": -1.43, "RPBE": -0.94, "ωB97M-V": -1.41}, "agreement": "The slab's 4 methods with dispersion agree on the sign, and span 0.16 eV, or 10% of r²SCAN+rVV10's value. RPBE, without dispersion, has the same sign as r²SCAN+rVV10.", "zero_point_term_to_add_eV": {"r²SCAN+rVV10": 0.2}}, {"quantity": "reaction energy", "definition": "The energy of the products apart less that of the reactants apart. It's negative where the step releases energy. The surface after was relaxed from this path's end, and may not be in its lowest form.", "eV": {"r²SCAN+rVV10": -1.96, "CCSD(T) on a cluster": -1.91, "HSE06-D3(BJ)": -1.84, "rev-vdW-DF2": -1.89, "RPBE": -2.07, "ωB97M-V": -1.86}, "agreement": "The slab's 4 methods with dispersion agree on the sign, and span 0.12 eV, or 6% of r²SCAN+rVV10's value. RPBE, without dispersion, has the same sign as r²SCAN+rVV10.", "zero_point_term_to_add_eV": {"r²SCAN+rVV10": 0.07}}, {"quantity": "reaction energy before anything leaves", "definition": "The energy of the path's end less that of the reactants apart.", "eV": {"r²SCAN+rVV10": -3.22, "CCSD(T) on a cluster": -3.08, "HSE06-D3(BJ)": -3.07, "rev-vdW-DF2": -3.01, "RPBE": -2.48, "ωB97M-V": -3.04}, "agreement": "The slab's 4 methods with dispersion agree on the sign, and span 0.21 eV, or 7% of r²SCAN+rVV10's value. RPBE, without dispersion, has the same sign as r²SCAN+rVV10.", "zero_point_term_to_add_eV": {"r²SCAN+rVV10": 0.23}}, {"quantity": "desorption energy of what leaves", "definition": "The energy of the products apart less that of the path's end. It includes the surface's relaxation afterwards, and no barrier to it was searched for.", "eV": {"r²SCAN+rVV10": 1.26, "CCSD(T) on a cluster": 1.17, "HSE06-D3(BJ)": 1.22, "rev-vdW-DF2": 1.12, "RPBE": 0.41, "ωB97M-V": 1.18}, "agreement": "The slab's 4 methods with dispersion agree on the sign, and span 0.14 eV, or 11% of r²SCAN+rVV10's value. RPBE, without dispersion, has the same sign as r²SCAN+rVV10.", "zero_point_term_to_add_eV": {"r²SCAN+rVV10": -0.16}}], "rate_constants": {"about": "log₁₀ of rates in s⁻¹ over one saddle at one site, by harmonic transition-state theory. Each takes its method's energies, and r²SCAN+rVV10's quantum vibrations of the atoms that the zero-point terms cover, with those under 50 cm⁻¹ raised to that. The spread is that of the methods with dispersion. It isn't the whole error, since tunnelling, other paths, anharmonic motion and the other atoms' entropy are left out. None is given where a barrier is too low for the theory, or from a molecule that the method binds by under 3kT. They haven't been checked against measurements, and aren't rates of growth or etching.", "tables": [{"of": "From the adsorbed complex over the saddle. The molecule can desorb instead, so this doesn't rank gases by how readily they react. Another stretch of the step rises by more than this barrier, so the whole step can be slower.", "rates": [{"celsius": 100, "log10_per_second": {"r²SCAN+rVV10": 4.2, "CCSD(T) on a cluster": 1.3, "HSE06-D3(BJ)": 3.1, "rev-vdW-DF2": 4.6, "RPBE": 4.3, "ωB97M-V": 2.0}, "spread_in_decades": 3.3}, {"celsius": 200, "log10_per_second": {"r²SCAN+rVV10": 5.8, "CCSD(T) on a cluster": 3.5, "HSE06-D3(BJ)": 4.9, "rev-vdW-DF2": 6.1, "RPBE": 5.9, "ωB97M-V": 4.1}, "spread_in_decades": 2.6}, {"celsius": 300, "log10_per_second": {"r²SCAN+rVV10": 6.9, "CCSD(T) on a cluster": 5.0, "HSE06-D3(BJ)": 6.1, "rev-vdW-DF2": 7.1, "RPBE": 7.0, "ωB97M-V": 5.4}, "spread_in_decades": 2.1}, {"celsius": 400, "log10_per_second": {"r²SCAN+rVV10": 7.6, "CCSD(T) on a cluster": 6.0, "HSE06-D3(BJ)": 7.0, "rev-vdW-DF2": 7.8, "RPBE": 7.7, "ωB97M-V": 6.4}, "spread_in_decades": 1.8}]}, {"of": "Backwards from the path's end over the saddle. The molecule can desorb instead, so this doesn't rank gases by how readily they react.", "rates": [{"celsius": 100, "log10_per_second": {"r²SCAN+rVV10": -17.8, "CCSD(T) on a cluster": -21.0, "HSE06-D3(BJ)": -17.5, "rev-vdW-DF2": -16.4, "RPBE": -16.2, "ωB97M-V": -19.6}, "spread_in_decades": 4.6}, {"celsius": 200, "log10_per_second": {"r²SCAN+rVV10": -11.5, "CCSD(T) on a cluster": -14.1, "HSE06-D3(BJ)": -11.3, "rev-vdW-DF2": -10.4, "RPBE": -10.2, "ωB97M-V": -13.0}, "spread_in_decades": 3.7}, {"celsius": 300, "log10_per_second": {"r²SCAN+rVV10": -7.5, "CCSD(T) on a cluster": -9.6, "HSE06-D3(BJ)": -7.3, "rev-vdW-DF2": -6.6, "RPBE": -6.4, "ωB97M-V": -8.7}, "spread_in_decades": 3.0}, {"celsius": 400, "log10_per_second": {"r²SCAN+rVV10": -4.6, "CCSD(T) on a cluster": -6.4, "HSE06-D3(BJ)": -4.4, "rev-vdW-DF2": -3.8, "RPBE": -3.7, "ωB97M-V": -5.6}, "spread_in_decades": 2.6}]}]}, "notes": ["A separate search over sites and conformers found no product of this equation alone that lies more than 0.05 eV below this path's."], "states": {"about": "All of these are r²SCAN+rVV10's, unless a key names another method. An atom's number is its place in the cell, and a bonded neighbour is any atom within about 1.3 times the sum of the covalent radii, which at a saddle can be a mere contact. Energies count from the surface before the step, with any arriving gas far away. An imaginary wavenumber is from DFT's curvature along a direction that the optimiser's model gave, so its size is a lower limit. Stiff vibrations are the harmonic ones above 1300 cm⁻¹, of the atoms around the reacting bonds alone. A slab's gap and edges are those of the whole thin slab at its k-points, surface states and underside included, so they aren't the material's own. Where a molecule has no bound empty level, its LUMO is a state of its box. The dipole is the whole cell's, and is positive where its positive end is on top.", "in_order": [{"state": "the surface before the step", "is": "a minimum", "lengths_Å": {"Al112–C114": 1.97}, "bonded_neighbours_Å": {"Al112": "O98 1.75, O104 2.01, C121 1.96, C114 1.97", "C114": "H118 1.10, H119 1.10, C113 1.54, Al112 1.97"}, "bader_charges_e": {"Al112": 2.46, "C114": -0.67}, "gap_eV": {"r²SCAN+rVV10": 4.29, "HSE06-D3(BJ)": 5.12}, "band_edges_from_the_vacuum_eV": {"r²SCAN+rVV10": {"highest_filled": -5.91, "lowest_empty": -1.62}, "HSE06-D3(BJ)": {"highest_filled": -6.53, "lowest_empty": -1.41}}, "dipole_e_Å": -0.13}, {"state": "the first arriving gas", "is": "a molecule of H₂O", "lengths_Å": {"O127–H128": 0.96}, "stiff_vibrations_per_cm": [1642, 3811, 3913], "bonded_neighbours_Å": {"O127": "H128 0.96, H129 0.96", "H128": "O127 0.96"}, "bader_charges_e": {"O127": -1.13, "H128": 0.57}, "homo_lumo_gap_eV": {"r²SCAN+rVV10": 7.22, "HSE06-D3(BJ)": 7.97}}, {"state": "the second arriving gas", "is": "a molecule of H₂O", "lengths_Å": {"O130–H131": 0.96}, "stiff_vibrations_per_cm": [1642, 3811, 3913], "bonded_neighbours_Å": {"O130": "H131 0.96, H132 0.96", "H131": "O130 0.96"}, "bader_charges_e": {"O130": -1.13, "H131": 0.57}, "homo_lumo_gap_eV": {"r²SCAN+rVV10": 7.22, "HSE06-D3(BJ)": 7.97}}, {"state": "the adsorbed complex", "is": "a minimum off the path, the lowest that was found with the gas whole, which may lie at another site", "energy_eV": -1.57, "lengths_Å": {"H128–O130": 1.54, "O130–H131": 0.97, "O127–H128": 1.02, "O127–Al112": 1.89, "H131–O107": 1.89}, "bonded_neighbours_Å": {"O107": "H111 0.96, Si84 1.63", "Al112": "O98 1.79, O127 1.89, C114 1.97, C121 1.97", "O127": "H129 0.97, H128 1.02, Al112 1.89", "H128": "O127 1.02", "O130": "H132 0.97, H131 0.97", "H131": "O130 0.97"}, "bader_charges_e": {"O107": -1.45, "Al112": 2.47, "O127": -1.37, "H128": 0.67, "O130": -1.21, "H131": 0.63, "sum over the atoms from the gas": -0.03}, "gap_eV": {"r²SCAN+rVV10": 4.18, "HSE06-D3(BJ)": 4.99}, "dipole_e_Å": -0.13, "other_bonds_since_the_reactants": "O104–Al112 parted"}, {"state": "the path's start", "is": "a minimum", "energy_eV": -1.4, "lengths_Å": {"H128–O130": 1.48, "H131–C114": 3.16, "Al112–O127": 1.92, "O130–H131": 0.97, "O127–H128": 1.04, "Al112–C114": 1.97}, "other_bonds_since_the_reactants": "O104–Al112 parted"}, {"state": "the saddle", "is": "a saddle", "energy_eV": -0.89, "lengths_Å": {"H128–O130": 1.0, "H131–C114": 1.53, "Al112–O127": 1.8, "O130–H131": 1.13, "O127–H128": 1.65, "Al112–C114": 2.08}, "angles_deg": {"H131–O130–H128": 97, "O127–H128–O130": 143, "O130–H131–C114": 165, "Al112–C114–H131": 76, "H128–O127–Al112": 101, "C114–Al112–O127": 111}, "imaginary_wavenumber_per_cm": 549, "bonded_neighbours_Å": {"Al112": "O98 1.75, O127 1.80, C121 1.97, C114 2.08", "C114": "H118 1.10, H119 1.11, C113 1.54, Al112 2.08", "O127": "H129 0.96, Al112 1.80", "H128": "O130 1.00", "O130": "H132 1.00, H128 1.00, H131 1.13", "H131": "O130 1.13"}, "bader_charges_e": {"Al112": 2.48, "C114": -0.69, "O127": -1.4, "H128": 0.66, "O130": -1.23, "H131": 0.55}, "gap_eV": {"r²SCAN+rVV10": 4.8, "HSE06-D3(BJ)": 5.59}, "dipole_e_Å": 0.23, "other_bonds_since_the_reactants": "O104–Al112 parted"}, {"state": "the path's end", "is": "a minimum", "energy_eV": -3.22, "lengths_Å": {"H128–O130": 1.0, "H131–C114": 1.09, "Al112–O127": 1.78, "O130–H131": 2.85, "O127–H128": 2.73, "Al112–C114": 4.31}, "bonded_neighbours_Å": {"Al112": "O98 1.72, O127 1.78, O130 1.89, C121 1.94", "C114": "H118 1.09, H119 1.09, H131 1.09, C113 1.52", "O127": "H129 0.96, Al112 1.78", "H128": "O130 1.00", "O130": "H132 0.97, H128 1.00, Al112 1.89", "H131": "C114 1.09"}, "bader_charges_e": {"Al112": 2.52, "C114": 0.05, "O127": -1.4, "H128": 0.66, "O130": -1.36, "H131": -0.03}, "gap_eV": {"r²SCAN+rVV10": 5.13, "HSE06-D3(BJ)": 5.97}, "dipole_e_Å": 0.22, "other_bonds_since_the_reactants": "Al112–O130 formed, and O104–Al112 parted"}, {"state": "the surface after the step", "is": "a minimum", "lengths_Å": {"Al112–O127": 1.74}, "stiff_vibrations_per_cm": [1443, 2992, 3029, 3648, 3904], "bonded_neighbours_Å": {"Al112": "O98 1.73, O127 1.74, O104 1.98, C121 1.95", "O127": "H129 0.96, Al112 1.74"}, "bader_charges_e": {"Al112": 2.52, "O127": -1.42}, "gap_eV": {"r²SCAN+rVV10": 4.97, "HSE06-D3(BJ)": 5.84}, "band_edges_from_the_vacuum_eV": {"r²SCAN+rVV10": {"highest_filled": -6.44, "lowest_empty": -1.47}, "HSE06-D3(BJ)": {"highest_filled": -7.12, "lowest_empty": -1.29}}, "dipole_e_Å": 0.06}, {"state": "the first leaving gas", "is": "a molecule of C₂H₆", "lengths_Å": {"H131–C114": 1.09}, "bonded_neighbours_Å": {"C114": "H119 1.09, H118 1.09, H131 1.09, C113 1.52", "H131": "C114 1.09"}, "bader_charges_e": {"C114": 0.06, "H131": -0.02}, "homo_lumo_gap_eV": {"r²SCAN+rVV10": 8.37, "HSE06-D3(BJ)": 8.77}}, {"state": "the second leaving gas", "is": "a molecule of H₂O", "lengths_Å": {"H128–O130": 0.96}, "stiff_vibrations_per_cm": [1642, 3812, 3913], "bonded_neighbours_Å": {"H128": "O130 0.96", "O130": "H132 0.96, H128 0.96"}, "bader_charges_e": {"H128": 0.57, "O130": -1.14}, "homo_lumo_gap_eV": {"r²SCAN+rVV10": 7.22, "HSE06-D3(BJ)": 7.97}}]}, "structures": {"about": "Positions in Å of the reacting groups and the atoms that hold them, with the vacuum along +z. The slab is periodic in its plane, so two bonded atoms may be printed a cell apart. The minima and saddles are r²SCAN+rVV10's.", "the path's start": "O98 1.31 11.36 13.79; Al112 0.89 10.88 15.44; C113 -0.31 8.48 16.76; C114 -0.29 9.30 15.46; H115 -0.70 9.06 17.60; H116 -0.93 7.58 16.68; H117 0.69 8.14 17.05; H118 -0.01 8.65 14.62; H119 -1.31 9.61 15.22; C121 0.69 12.41 16.65; O127 2.61 10.17 15.96; H128 2.72 9.16 15.78; H129 2.92 10.37 16.85; O130 2.87 7.73 15.44; H131 2.15 7.37 14.90; H132 3.68 7.69 14.88", "the saddle": "O98 1.30 11.37 13.79; Al112 1.23 11.05 15.51; C113 0.72 8.44 17.12; C114 0.88 9.01 15.70; H115 0.47 9.22 17.84; H116 -0.05 7.67 17.17; H117 1.66 7.99 17.45; H118 1.09 8.19 14.99; H119 -0.11 9.32 15.32; C121 -0.17 12.13 16.36; O127 2.90 11.47 16.07; H128 3.67 10.02 15.92; H129 3.00 12.02 16.85; O130 3.52 9.05 15.73; H131 2.40 9.11 15.56; H132 4.07 8.75 14.95", "the path's end": "O98 1.21 11.15 13.84; Al112 1.85 11.13 15.44; C113 2.88 5.52 15.42; C114 2.39 6.88 15.90; H115 3.77 5.60 14.80; H116 3.13 4.87 16.26; H117 2.11 5.01 14.83; H118 1.51 6.79 16.54; H119 3.16 7.40 16.46; C121 0.76 10.50 16.92; O127 2.68 12.70 15.58; H128 4.13 10.50 14.86; H129 2.82 13.07 16.45; O130 3.38 10.02 15.33; H131 2.09 7.50 15.05; H132 3.41 9.09 15.03"}, "run_times": ["search for the lowest product with the learned potential PET-MAD and D3(BJ), 2 runs (132 to 134 atoms): 508 to 650 s each on 16 vCPUs (AMD EPYC).", "first guesses at the step's saddles with the learned potential PET-MAD and D3(BJ), 2 runs (132 to 134 atoms): 362 to 399 s each on 16 vCPUs (AMD EPYC, Intel Xeon).", "relaxations with a learned potential, and not DFT, 3 runs (121 to 132 atoms): 30 to 84 s each on one shared H100.", "checks of the proposed structures with the learned potential PET-MAD and D3(BJ), 3 runs (132 to 134 atoms): 45 to 683 s each on 8 vCPUs (AMD EPYC).", "r²SCAN+rVV10 relaxation in our DFT code, with the learned potential PET-MAD choosing the steps, 16 runs (112 to 132 atoms): 32 to 328 s each on 16 vCPUs (AMD EPYC, Intel Xeon).", "r²SCAN+rVV10 single point in our DFT code, with a search for lower electronic states, 19 runs (112 to 132 atoms): 43 to 135 s each on 16 vCPUs (AMD EPYC, Intel Xeon).", "r²SCAN+rVV10 relaxation of a molecule in our DFT code, with the learned potential PET-MAD choosing the steps, 5 runs (3 to 22 atoms): 12 to 64 s each on 8 vCPUs (AMD EPYC, Intel Xeon).", "r²SCAN+rVV10 single point of a molecule in our DFT code, with a search for lower electronic states, 5 runs (3 to 22 atoms): 15 to 46 s each on 8 vCPUs (AMD EPYC, Intel Xeon).", "search for the step's paths with the learned potential PET-MAD and D3(BJ) (132 atoms): 6,142 s on 16 vCPUs (AMD EPYC).", "searches for saddles and their ends with a learned potential, and not DFT, 3 runs (132 atoms): 55 to 346 s each on one shared H100.", "turning groups about their bonds, with no energies: 2 s on 4 vCPUs (AMD EPYC).", "r²SCAN+rVV10 search for saddles and their ends in our DFT code, with the learned potential PET-MAD choosing the steps (132 atoms): 4,570 s on 16 vCPUs (Intel Xeon).", "rev-vdW-DF2 single point of a molecule in our DFT code, with a search for lower electronic states, 3 runs (3 to 8 atoms): 11 to 36 s each on 8 vCPUs (AMD EPYC, Intel Xeon).", "RPBE single point of a molecule in our DFT code, with a search for lower electronic states, 3 runs (3 to 8 atoms): 6 to 23 s each on 8 vCPUs (AMD EPYC, Intel Xeon).", "HSE06-D3(BJ) single point of a molecule in our DFT code, with a search for lower electronic states, 3 runs (3 to 8 atoms): 12 to 43 s each on 8 vCPUs (AMD EPYC, Intel Xeon).", "ωB97M-V single point of a molecule in our DFT code, with a search for lower electronic states, 3 runs (3 to 8 atoms): 34 to 105 s each on 8 vCPUs (AMD EPYC, Intel Xeon).", "rev-vdW-DF2 single point in our DFT code, with a search for lower electronic states (126 atoms): 49 s on 16 vCPUs (AMD EPYC).", "RPBE single point in our DFT code, with a search for lower electronic states (126 atoms): 40 s on 16 vCPUs (Intel Xeon).", "HSE06-D3(BJ) single point in our DFT code, with a search for lower electronic states (126 atoms): 14 s on one H200.", "ωB97M-V single point in our DFT code, with a search for lower electronic states (126 atoms): 25 s on one H200.", "rev-vdW-DF2 single points on 4 structures in our DFT code, with a search for lower electronic states (132 atoms): 223 s on 16 vCPUs (AMD EPYC).", "RPBE single points on 4 structures in our DFT code, with a search for lower electronic states (132 atoms): 187 s on 16 vCPUs (Intel Xeon).", "HSE06-D3(BJ) single points on 4 structures in our DFT code, with a search for lower electronic states (132 atoms): 61 s on one H100.", "ωB97M-V single points on 4 structures in our DFT code, with a search for lower electronic states (132 atoms): 148 s on one H100.", "r²SCAN+rVV10 force constants by finite differences in our DFT code, 5 runs (121 to 132 atoms): 968 to 4,139 s each on 16 vCPUs (Intel Xeon).", "r²SCAN+rVV10 force constants by finite differences in our DFT code, 3 runs (3 to 8 atoms): 35 to 300 s each on 8 vCPUs (AMD EPYC, Intel Xeon).", "single points of a molecule or a capped cluster in HSE06-D3(BJ), ωB97M-V, r²SCAN+rVV10, in a triple-zeta basis, in our DFT code, 8 runs (3 to 26 atoms): 4 to 20 s each on 8 vCPUs (AMD EPYC, Intel Xeon).", "CCSD(T) of a molecule or a capped cluster in a triple-zeta basis, with MP2 in a quadruple-zeta one, in our DFT code, 5 runs (15 to 26 atoms): 34 to 210 s each on 16 vCPUs (AMD EPYC).", "CCSD(T) of a molecule or a capped cluster in a triple-zeta basis, with MP2 in a quadruple-zeta one, in our DFT code, 3 runs (3 to 8 atoms): 4 to 15 s each on 8 vCPUs (AMD EPYC, AMD EPYC 9755, Intel Xeon)."]}